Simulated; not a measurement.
{"film": "amorphous In–Ga oxide (In:Ga = 1:5)", "defect": "an oxygen vacancy", "method": "Plane-wave PAW DFT in VASP 6.6.1, with the potentials In_d, Ga_d_GW, Zn, O and H, at 450 eV, in a periodic amorphous cell of about 72 metal atoms, made self-consistent at the one k-point (¼, ¼, ¼). Each run begins with a rough one in PBEsol, which in a charged cell gives a BRMIX warning, as it starts from neutral atoms. Every run is a single point at a structure that r²SCAN relaxed in our DFT code, in a cell that a learned potential had quenched. A defect's structure is a minimum from a search about one site. It needn't be the lowest there, nor its charge the stable one. The cell has one defect for about 100 O, and a uniform background cancels any charge. Its O are matched to the perfect film's by the least movement, which also names any vacant site, and a distance from the defect is from the nearest of that site and its H. The O K edge is the absorption of X-rays by one O's 1s electron, in the dipole approximation, as the mean of three polarisations. The cell is made self-consistent, without spin, with a whole 1s electron or half of one taken from that O and from the cell, in the meta-GGA r²SCAN or LAK. With that density held, the empty levels are found at four special k-points. A line's energy is its level, plus the cost in total energy of the whole hole in the same functional, plus one constant for each method, which puts crystalline ZnO's highest peak at 537.6 eV, the median of seven published spectra, which span 1.1 eV. Lines are Gaussians, 1 eV wide at half height, and there are no vibrations or excitations of a second electron. Everything is for 528 to 548 eV. The edge is where the cross-section first reaches 0.25 Mb, the mean energy is weighted by it, and a peak is a maximum that stands out by 3% of the highest. An initial-state shift is the depth of r²SCAN's 1s level with no hole, less the mean in the perfect cell. For that, the levels of the half of the atoms that lie furthest from the defect are aligned with the perfect cell's. The O is the hydroxyl's, or at a vacancy the one within 4 Å whose level the vacancy changes most, up or down. It's compared with the O at the same site of the perfect film. A film's spectrum would be the mean over all its O. The initial-state shifts aren't corrected for the charged defect's periodic images or background. In, Ga and Zn count as bonded to O within 2.65, 2.35 and 2.5 Å, and to H within 2.45, 2.2 and 2.25, and H to O within 1.3.", "film's_making": "The film is modelled by 8 cubic, periodic and stoichiometric cells of 180 atoms, with no surface and no hydrogen of their own. A learned potential cooled each from a melt, at 10 K/ps from 1,900 to 700 K, at no pressure. r²SCAN relaxed the cells to zero pressure, though a cube keeps a shear stress of about 1 GPa, and aged them: it put a vacancy (neutral, and +2) or a proton at each O, or a hydride beside each metal atom, relaxed, undid that and relaxed again, and kept any form that was over 0.04 eV lower with no O–O or metal–metal bond. A wider search can still find lower ones. A sputtered or ALD film isn't made so, and its structure may differ.", "known_errors": "At three sites in r²SCAN with a whole hole, a 3×3×3 mesh in place of the four k-points changed the cross-section by 1% on average, and moved the edge and peaks by at most 0.1 eV, though a faint peak can come or go. No larger cell was tried, and no second code has repeated a spectrum.", "lab_check": "Six measured peaks of crystalline β-Ga₂O₃, In₂O₃ and Mg(OH)₂ were compared with our nearest ones. On the scale that we had fixed beforehand, from the highest peaks of ZnO and MgO, r²SCAN's with a whole hole were 1.0 eV off on average, or 30% of the peaks' spacing, which misses our bar of 15%. That matched different peaks of MgO, so after seeing the spectra we set the scale here on ZnO alone. On it the miss is 0.5 eV (15%) with a whole hole in either functional, which is no fresh test. Half a hole does as well on the oxides, but gives no separate first peak in the hydroxide. The heights weren't checked, and we found no measured spectrum of a film like these or of a defect.", "series": "O K edges: oxygen vacancies in amorphous In–Ga oxide (In:Ga = 1:5)", "cell": {"name": "cell 2, site 177, from a later search", "atoms_with_no_defect": "In12 Ga60 O108", "side_Å": 12.98, "film's_density_g/cm³": 5.5}, "charge": "+2", "metals_about_the_vacant_site_in_the_perfect_film": "Ga3", "atoms_within_4_Å_of_the_defect_or_described_below,_by_their_numbers_in_this_cell,_xyz_in_Å": "the vacant site: 0.00 0.00 0.00; Ga 71: -1.17 1.51 -0.86; O 154: -2.07 -0.32 -1.04; Ga 42: -1.80 -1.72 0.08; O 164: -1.78 1.79 0.87; O 145: -0.01 0.06 2.75; O 85: 0.91 2.35 1.21; O 163: -0.48 1.02 -2.57; Ga 56: -0.56 1.71 2.20; O 108: 2.53 1.02 -1.15; O 94: -0.48 -2.97 -0.32; O 105: -2.22 -1.19 1.78; Ga 13: 2.55 1.76 0.51; O 139: 2.86 0.09 1.37; Ga 18: 1.73 -0.56 2.64; O 155: 2.10 -2.37 -0.61; O 113: 0.98 -2.18 2.17; Ga 19: 0.69 -2.77 -1.81; O 146: -0.23 -1.70 -2.99; Ga 45: -0.75 -1.75 2.88; O 96: -0.37 3.16 -1.37; Ga 43: -1.58 -0.36 -3.17; In 3: 3.38 -0.93 -1.35; O 135: -2.91 2.12 -1.33; Ga 61: 1.86 -3.26 0.96", "O": "atom 154", "is": "the most changed O within 4 Å", "neighbours_(and_how_many_O_each_metal_has)": "Ga at 1.81 Å (4 O), Ga at 2.03 Å (6 O), Ga at 2.05 Å (5 O), Ga at 2.19 Å (5 O)", "from_the_defect_Å": 2.34, "in_the_perfect_film": "Ga at 1.87 Å (5 O), Ga at 1.95 Å (6 O), Ga at 2.06 Å (6 O), Ga at 2.09 Å (5 O)", "moved_from_there_Å": 0.25, "initial-state_shift_in_r²SCAN_eV": 0.44, "of_which_the_change_from_the_perfect_film_eV": 0.44, "absorption_in_the_perfect_film": {"cross-section_in_Mb_at_every_0.5_eV_from_528_eV": {"r²SCAN, whole hole": "0.00 0.00 0.00 0.00 0.00 0.00 0.00 0.01 0.03 0.08 0.19 0.40 0.67 0.96 1.19 1.14 0.94 0.79 0.71 0.78 0.96 0.92 0.79 0.77 0.78 0.76 0.77 0.79 0.76 0.62 0.49 0.42 0.36 0.33 0.33 0.34 0.33 0.32 0.28 0.29 0.31", "r²SCAN, half a hole": "0.00 0.00 0.00 0.00 0.00 0.00 0.01 0.02 0.05 0.11 0.20 0.35 0.54 0.75 0.95 1.07 1.03 0.88 0.77 0.89 1.00 0.94 0.92 0.96 0.98 1.01 1.03 1.09 0.98 0.80 0.69 0.59 0.50 0.48 0.45 0.43 0.42 0.37 0.35 0.36 0.37", "LAK, whole hole": "0.00 0.00 0.00 0.00 0.00 0.00 0.00 0.01 0.04 0.10 0.22 0.43 0.66 0.89 1.10 1.08 0.91 0.80 0.74 0.78 0.89 0.83 0.74 0.74 0.74 0.72 0.74 0.76 0.73 0.61 0.50 0.43 0.38 0.35 0.34 0.34 0.33 0.31 0.27 0.28 0.30"}, "peaks_in_eV_(and_Mb)": {"r²SCAN, whole hole": "535.1 (1.20), 538.2 (0.98)", "r²SCAN, half a hole": "535.6 (1.07), 538.0 (1.00), 541.5 (1.09)", "LAK, whole hole": "535.2 (1.13), 538.1 (0.89), 541.5 (0.76)"}, "edge_eV": {"r²SCAN, whole hole": 533.17, "r²SCAN, half a hole": 533.18, "LAK, whole hole": 533.09}, "mean_energy_eV": {"r²SCAN, whole hole": 539.18, "r²SCAN, half a hole": 539.68, "LAK, whole hole": 539.2}}, "absorption_with_the_defect": {"cross-section_in_Mb_at_every_0.5_eV_from_528_eV": {"r²SCAN, whole hole": "0.00 0.00 0.00 0.00 0.00 0.00 0.00 0.02 0.09 0.21 0.42 0.73 1.01 1.17 1.14 0.81 0.54 0.51 0.54 0.61 0.75 0.90 0.92 0.94 0.92 0.82 0.77 0.77 0.78 0.69 0.52 0.40 0.32 0.27 0.27 0.26 0.26 0.24 0.24 0.23 0.22", "r²SCAN, half a hole": "0.00 0.00 0.00 0.00 0.00 0.00 0.01 0.03 0.08 0.21 0.42 0.64 0.86 1.04 1.08 0.92 0.74 0.67 0.62 0.62 0.77 0.86 0.90 1.03 1.08 1.09 1.09 1.08 1.10 0.95 0.73 0.55 0.44 0.39 0.38 0.35 0.32 0.30 0.29 0.28 0.24", "LAK, whole hole": "0.00 0.00 0.00 0.00 0.00 0.00 0.01 0.06 0.16 0.27 0.48 0.75 0.97 1.05 0.98 0.70 0.53 0.53 0.58 0.63 0.73 0.85 0.86 0.87 0.86 0.78 0.75 0.75 0.75 0.68 0.52 0.39 0.31 0.27 0.27 0.27 0.25 0.24 0.23 0.22 0.22"}, "peaks_in_eV_(and_Mb)": {"r²SCAN, whole hole": "534.7 (1.19), 539.7 (0.95)", "r²SCAN, half a hole": "534.8 (1.09), 541.9 (1.11)", "LAK, whole hole": "534.6 (1.05), 539.7 (0.88)"}, "edge_eV": {"r²SCAN, whole hole": 532.62, "r²SCAN, half a hole": 532.6, "LAK, whole hole": 532.42}, "mean_energy_eV": {"r²SCAN, whole hole": 538.85, "r²SCAN, half a hole": 539.34, "LAK, whole hole": 538.83}}, "change_from_the_perfect_film_eV": {"edge": {"r²SCAN, whole hole": -0.55, "r²SCAN, half a hole": -0.58, "LAK, whole hole": -0.67}, "mean energy": {"r²SCAN, whole hole": -0.33, "r²SCAN, half a hole": -0.35, "LAK, whole hole": -0.38}}, "run_times": ["r²SCAN ground state, with core levels and field gradients, in VASP, 2 runs (179 to 180 atoms): 622 to 917 s each on 16 vCPUs (Intel Xeon).", "r²SCAN single point with a core hole, and its absorption at that density, in VASP, 2 runs (179 to 180 atoms): 2,221 to 3,289 s each on 16 vCPUs (AMD EPYC, Intel Xeon).", "r²SCAN single point with half a core hole, and its absorption at that density, in VASP, 2 runs (179 to 180 atoms): 2,475 to 2,556 s each on 16 vCPUs (AMD EPYC).", "LAK single point with a core hole, and its absorption at that density, in VASP, 2 runs (179 to 180 atoms): 1,811 to 2,602 s each on 16 vCPUs (AMD EPYC, Intel Xeon).", "LAK ground state, with core levels and field gradients, in VASP, 2 runs (179 to 180 atoms): 851 to 1,076 s each on 16 vCPUs (AMD EPYC)."]}